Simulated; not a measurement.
{"formula": "MgMo2O4", "space_group": "Fd-3m", "property": "electronic permittivity and Born charges", "method": {"name": "HSE06 perturbation theory, with the ions held, on the structure from r²SCAN+U (U = 2.7 eV on Mo), in its magnetic order and averaged over that order's domains", "program": "dft", "known_error": "In our tests of HSE06 on 15 magnetic insulators, beside four in which it gave no value or didn't finish, the electronic permittivity was typically 6% from the measured one, and no crystal's mean error was much over 10%, except in two compounds of Eu, whose values were 20 and 51% too high, but no tested crystal had a moment on a 4d or 5d metal."}, "notes": ["The indices and the reflectance, at normal incidence, hold well below the gap and above the vibrations, and the polarisability is by Clausius and Mossotti's relation.", "Tensors have x along a and y in the plane of a and b, and a Born tensor is that of the atom at its site's listed position, with a row for each direction of the field.", "The structure's stability wasn't tested in HSE06.", "The remaining notes are on the crystal's structure and ground state.", "The gap in r²SCAN+U may be too narrow, but a U on Mo or W can also open a gap in a crystal that is really a metal.", "r²SCAN+U can choose the wrong magnetic order, or give one to a crystal that really has none."], "caution": "The crystal's structure or ground state is in some doubt; see the notes after the results.", "structure": {"origin_choice": 2, "cell": {"a": 8.783}, "sites": [["Mg", "8a", 0.125, 0.125, 0.125], ["Mo", "16d", 0.5, 0.5, 0.5], ["O", "32e", 0.2558, 0.2558, 0.2558]], "relaxed_in": "r²SCAN+U (U = 2.7 eV on Mo)", "starting_structure": "a calculated one from the Materials Project"}, "values": {"electronic_permittivity": 4.92, "refractive_index": 2.22, "principal_refractive_indices": [2.217, 2.217, 2.217], "birefringence": 0.0, "reflectance_below_the_gap": 0.143, "electronic_polarisability_Å3_per_formula_unit": 11.4, "electronic_permittivity_tensor": [[4.92, 0, 0], [0, 4.92, 0], [0, 0, 4.92]], "born_charges_e": [{"site": "Mg", "mean": 2.27}, {"site": "Mo", "mean": 3.0, "tensor": [[3.0, 0.6, 0.6], [0.6, 3.0, 0.6], [0.6, 0.6, 3.0]]}, {"site": "O", "mean": -2.07, "tensor": [[-2.07, 0.14, 0.14], [0.14, -2.07, 0.14], [0.14, 0.14, -2.07]]}]}, "ground_state": {"method": "r²SCAN+U", "program": "dft", "energy_above_hull_meV_per_atom": 0, "magnetic_order": "antiferromagnetic"}, "notes_on_the_results": {"notes": ["The remaining notes are on the crystal's structure and ground state.", "In its magnetic order, a distortion strains the crystal by up to 0.9% and shifts atoms by up to 0.04 Å, which is averaged out in the structure that is given.", "A U works against bonds between atoms of Mo or W, and favours moments in their place: in our tests with r²SCAN, it removed the pairs of MoO₂'s measured structure, and took the real La₂Mo₂O₇ from 9 to 67 meV per atom above the hull. Here such atoms have moments and lie near enough to bond, so those moments, the structure and any gap may be false, and the crystal may seem more stable than it is."]}, "run_times": {"this_property": ["HSE06 single point (28 atoms, 8 k-points, spin-polarised): 99 s on 16 vCPUs (AMD EPYC).", "HSE06 DFPT permittivity and Born charges with their ground state (28 atoms, 8 k-points, spin-polarised): 9.4 min on 16 vCPUs (AMD EPYC).", "Together these used 3.0 vCPU-hours."]}}